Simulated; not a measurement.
{"film": "amorphous InGaZnO₄ of low density (5.24 g/cm³)", "defect": "one H in an oxygen vacancy", "method": "Plane-wave PAW DFT in VASP 6.6.1, with the potentials In_d, Ga_d_GW, Zn, O and H, at 450 eV, in a periodic amorphous cell of about 72 metal atoms, made self-consistent at the one k-point (¼, ¼, ¼). Each run begins with a rough one in PBEsol, which in a charged cell gives a BRMIX warning, as it starts from neutral atoms. Every run is a single point at a structure that r²SCAN relaxed in our DFT code, in a cell that a learned potential had quenched. A defect's structure is a minimum from a search about one site. It needn't be the lowest there, nor its charge the stable one. The cell has one defect for about 100 O, and a uniform background cancels any charge. Its O are matched to the perfect film's by the least movement, which also names any vacant site, and a distance from the defect is from the nearest of that site and its H. r²SCAN and LAK are meta-GGAs, and HSE06 is a screened hybrid. A hyperfine coupling, as ESR or ENDOR sees it, is between the cell's one unpaired electron and a nucleus, with the atoms at rest, scalar relativity and no spin–orbit coupling. It has an isotropic (Fermi contact) part and a dipolar one, and its principal values include both. The core's polarisation is included for O, and left out for the metals. The nuclear g-factors are 5.586 for ¹H, −0.758 for ¹⁷O, 1.231 for ¹¹⁵In, 1.344 for ⁶⁹Ga and 0.350 for ⁶⁷Zn, from PySCF's table. An atom's spin is that within its own sphere, so the atoms' spins add up to less than one, and H's small sphere holds only about 37% of a neutral H atom's. The spread is the share of the atoms over which the spin lies, by the participation ratio of their spins' sizes. The pattern's standard deviation is that in field of all the ESR lines together, resolved splittings included, from the couplings of all the cell's In, Ga and H, taken as those isotopes, over all directions, at a g of 2 and in a much greater field. It isn't one line's width, and where one nucleus gives most of it, ESR may see separate lines. In, Ga and Zn count as bonded to O within 2.65, 2.35 and 2.5 Å, and to H within 2.45, 2.2 and 2.25, and H to O within 1.3.", "film's_making": "The film is modelled by 8 cubic, periodic and stoichiometric cells of 168 atoms, with no surface and no hydrogen of their own. A learned potential cooled each from a melt, at 10 K/ps from 1,900 to 700 K, in a swollen box that it then released, which left it less dense, with wider voids. r²SCAN relaxed the cells to zero pressure, though a cube keeps a shear stress of about 1 GPa, and aged them: it put a vacancy (neutral, and +2) or a proton at each O, or a hydride beside each metal atom, relaxed, undid that and relaxed again, and kept any form that was over 0.04 eV lower with no O–O or metal–metal bond. A wider search can still find lower ones. A sputtered or ALD film isn't made so, and its structure may differ.", "known_errors": "Such a form is almost never the stable one, and many sites have none. Of about 2,100, 99% lay over the mean of the two neighbouring charges in HSE06, and a neutral H atom by 1.7 to 3.2 eV. In eight small radicals in r²SCAN, each element's largest principal values were on average within 3% of those of PySCF with all electrons. In another, whose spin lies in a p orbital of O, r²SCAN's isotropic part there was 50% too large, and HSE06's 4%. At a Zn with spin in its d shell, the core's term that is left out can exceed the isotropic coupling. In six defects' cells in r²SCAN, four k-points moved the largest isotropic coupling by at most 3%, though in three the gap closed, so a larger cell, which wasn't tried, might not hold the electron so. LAK's and HSE06's values are at r²SCAN's structure, and would differ at their own. No second code has repeated a film.", "lab_check": "Against the largest principal values at ten nuclei, of interstitial Zn in ZnSe, H in CaF₂, muonium in MgO and the radicals ZnH, GaO and InO, HSE06's median miss was 5%, with eight within 30%, which passes our bars of 15% and three quarters. r²SCAN's was 5%, and LAK's 6%. But the only Ga and In among them, in GaO and InO, were 46 and 68% too small in HSE06, 30 and 44% in r²SCAN, and 10 and 12% in LAK. We found no measured coupling of a vacancy, or in a film.", "series": "Hyperfine couplings: single H atoms in oxygen vacancies in amorphous InGaZnO₄ of low density (5.24 g/cm³)", "cell": {"name": "cell 8, site 75", "atoms_with_no_defect": "In24 Ga24 Zn24 O96", "side_Å": 13.34, "film's_density_g/cm³": 5.24}, "charge": "0", "hydrogen_is": "H on metal", "metals_about_the_vacant_site_in_the_perfect_film": "Ga2Zn", "about_this_form": ["A wider search in r²SCAN has since found a lower form at this site and charge."], "electrons": "one more than O²⁻, OH⁻, H⁻ and H₂ need", "energy_over_the_mean_of_the_two_neighbouring_charges'_forms_in_HSE06_in_dft,_which_is_positive_if_this_form_is_never_the_stable_one_eV": 1.66, "spin's_spread": {"r²SCAN": 0.038, "LAK": 0.039, "HSE06": 0.035}, "atom_with_the_most_spin_in_its_sphere": {"r²SCAN": "Ga 25", "LAK": "Ga 25", "HSE06": "Ga 25"}, "nuclei,_which_are_any_H_and_the_atoms_with_the_most_spin_or_contact_density": [{"nucleus": "¹H of atom 167", "neighbours_(and_how_many_O_each_metal_has)": "Ga at 1.71 Å (2 O), Ga at 1.77 Å (3 O); nearest O at 2.70 and 2.72 Å", "spin_in_s,_p_and_d": {"r²SCAN": "0.025 0.000 0.000", "LAK": "0.024 0.000 0.000", "HSE06": "0.024 0.000 0.000"}, "isotropic_coupling_MHz": {"r²SCAN": 100, "LAK": 93, "HSE06": 92}, "principal_values_MHz": {"r²SCAN": [96, 99, 105], "LAK": [89, 92, 98], "HSE06": [88, 91, 98]}}, {"nucleus": "⁶⁹Ga of atom 25", "neighbours": "O at 1.78 and 1.91 Å; H at 1.71 Å; nearest metal Ga at 2.96 Å", "from_the_defect_Å": 1.69, "in_the_perfect_film": "O at 1.80, 1.81, 1.88 and 1.88 Å; nearest metal Zn at 3.06 Å", "moved_from_there_Å": 1.43, "spin_in_s,_p_and_d": {"r²SCAN": "0.099 0.111 0.007", "LAK": "0.101 0.109 0.006", "HSE06": "0.101 0.113 0.008"}, "isotropic_coupling_MHz": {"r²SCAN": 1910, "LAK": 1991, "HSE06": 1933}, "principal_values_MHz": {"r²SCAN": [1836, 1841, 2054], "LAK": [1914, 1917, 2143], "HSE06": [1858, 1862, 2080]}}, {"nucleus": "¹⁷O of atom 108", "neighbours_(and_how_many_O_each_metal_has)": "Ga at 1.78 Å (2 O), Zn at 1.94 Å (4 O), Zn at 1.96 Å (4 O)", "from_the_defect_Å": 2.9, "in_the_perfect_film": "Ga at 1.80 Å (4 O), Zn at 1.92 Å (4 O), Zn at 1.92 Å (4 O)", "moved_from_there_Å": 0.25, "spin_in_s,_p_and_d": {"r²SCAN": "0.003 0.069 0.000", "LAK": "0.004 0.075 0.000", "HSE06": "0.003 0.064 0.000"}, "isotropic_coupling_MHz": {"r²SCAN": -27.3, "HSE06": -24.7}, "principal_values_MHz": {"r²SCAN": [-12.9, -13.3, -55.7], "LAK": [-16.3, -16.9, -59.5], "HSE06": [-11.1, -11.5, -51.4]}}, {"nucleus": "¹¹⁵In of atom 17", "neighbours": "O at 2.08, 2.08, 2.23, 2.40 and 2.47 Å; nearest metal Zn at 2.98 Å", "from_the_defect_Å": 3.77, "in_the_perfect_film": "O at 2.04, 2.07, 2.17, 2.18 and 2.34 Å; nearest metal Zn at 3.04 Å", "moved_from_there_Å": 0.96, "spin_in_s,_p_and_d": {"r²SCAN": "0.031 0.030 0.010", "LAK": "0.029 0.031 0.009", "HSE06": "0.035 0.032 0.010"}, "isotropic_coupling_MHz": {"r²SCAN": 922, "LAK": 811, "HSE06": 963}, "principal_values_MHz": {"r²SCAN": [881, 887, 998], "LAK": [767, 774, 891], "HSE06": [918, 924, 1046]}}, {"nucleus": "¹⁷O of atom 150", "neighbours_(and_how_many_O_each_metal_has)": "Ga at 1.85 Å (3 O), Ga at 1.91 Å (4 O), In at 2.40 Å (5 O)", "from_the_defect_Å": 2.74, "in_the_perfect_film": "Ga at 1.84 Å (4 O), Ga at 1.87 Å (4 O), In at 2.30 Å (6 O)", "moved_from_there_Å": 0.42, "spin_in_s,_p_and_d": {"r²SCAN": "0.006 0.066 0.000", "LAK": "0.006 0.067 0.000", "HSE06": "0.006 0.065 0.000"}, "isotropic_coupling_MHz": {"r²SCAN": -47.5, "LAK": -51.3, "HSE06": -47.6}, "principal_values_MHz": {"r²SCAN": [-34.1, -34.2, -74.0], "LAK": [-38.6, -38.8, -76.5], "HSE06": [-34.1, -34.4, -74.4]}}, {"nucleus": "⁶⁹Ga of atom 47", "neighbours": "O at 1.85, 1.86, 1.86 and 1.94 Å; nearest metal Ga at 3.03 Å", "from_the_defect_Å": 6.12, "in_the_perfect_film": "O at 1.83, 1.84, 1.87 and 1.93 Å; nearest metal Ga at 3.03 Å", "moved_from_there_Å": 0.1, "spin_in_s,_p_and_d": {"r²SCAN": "0.002 0.003 0.001", "LAK": "0.002 0.003 0.001", "HSE06": "0.002 0.003 0.001"}, "isotropic_coupling_MHz": {"r²SCAN": 41.5, "LAK": 36.4, "HSE06": 35.3}, "principal_values_MHz": {"r²SCAN": [39.4, 39.5, 45.7], "LAK": [34.1, 34.3, 40.8], "HSE06": [33.3, 33.4, 39.4]}}, {"nucleus": "¹¹⁵In of atom 12", "neighbours": "O at 2.13, 2.15, 2.15, 2.21 and 2.37 Å; nearest metal Ga at 3.00 Å", "from_the_defect_Å": 5.47, "in_the_perfect_film": "O at 2.15, 2.17, 2.18, 2.22, 2.30 and 2.53 Å; nearest metal Ga at 2.98 Å", "moved_from_there_Å": 0.23, "spin_in_s,_p_and_d": {"r²SCAN": "0.001 0.000 0.000", "LAK": "0.001 0.000 0.000", "HSE06": "0.001 0.000 0.000"}, "isotropic_coupling_MHz": {"r²SCAN": 34.9, "LAK": 24.6, "HSE06": 26.2}, "principal_values_MHz": {"r²SCAN": [34.6, 34.7, 35.2], "LAK": [24.3, 24.5, 25.0], "HSE06": [25.9, 26.0, 26.6]}}], "ESR_pattern's_standard_deviation_mT": {"whole": {"r²SCAN": 121.8, "LAK": 115.4, "HSE06": 125.7}, "without_the_nucleus_that_adds_most": {"r²SCAN": 76.6, "LAK": 79.7, "HSE06": 77.4}}, "run_times": ["r²SCAN single point with spin, and hyperfine couplings, in VASP (168 atoms): 2,136 s on 16 vCPUs (AMD EPYC).", "LAK single point with spin, and hyperfine couplings, in VASP (168 atoms): 2,102 s on 16 vCPUs (Intel Xeon).", "HSE06 single point with spin, and hyperfine couplings, in VASP (168 atoms): 2,347 s on 32 vCPUs (Intel Xeon)."]}